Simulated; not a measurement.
{"formula": "ZrPt", "space_group": "Cmcm", "property": "relaxed structure and ground state", "method": {"name": "revPBE", "program": "dft", "in_general": "The crystal is relaxed with density functional theory in a plane-wave PAW code, using revPBE, a GGA functional, with spin. DFT starts from a learned potential's guess (PET-MAD or PET-OMat) where that lies near the starting structure, and from the starting structure too where the guess goes far. A few collinear magnetic orders are tried wherever a moment survives, and the relaxation keeps the starting symmetry unless such an order lowers it. All this is at 0 K, for perfectly ordered crystals, without zero-point energy, spin–orbit coupling, a Hubbard U or long-range dispersion forces."}, "values": {"volume_Å3_per_atom": 19.61, "density_g_per_cm3": 12.12, "formation_energy_eV_per_atom": -1.1, "band_gap_eV": 0.0, "magnetic_order": "none"}, "structure": {"cell": {"a": 3.463, "b": 10.463, "c": 4.33}, "sites": [["Zr", "4c", 0, 0.1416, 0.25], ["Pt", "4c", 0, 0.408, 0.25]], "relaxed_in": "revPBE", "starting_structure": "a calculated one from the Materials Project", "before_relaxation": {"space_group": "Cmcm", "cell": {"a": 3.433, "b": 10.407, "c": 4.282}, "sites": [["Zr", "4c", 0, 0.1413, 0.25], ["Pt", "4c", 0, 0.4077, 0.25]]}}, "notes_on_the_results": {"notes": ["Relaxed ZrPt: space group Cmcm, 4 atoms in the primitive cell, 19.61 Å³ per atom, 12.12 g/cm³", "Neighbours: Zr has 7 Pt (1 at 2.79, 4 at 2.82 and 2 at 3.00 Å) and 8 Zr (2 at 3.46, 4 at 3.58 and 2 at 3.67 Å). Pt has 7 Zr (1 at 2.79, 4 at 2.82 and 2 at 3.00 Å) and 2 Pt at 2.90 Å.", "Formation energy: −1.100 eV per atom, from hcp Zr (space group P6_3/mmc) and fcc Pt (space group Fm-3m).", "Magnetism: no moments. No lower state came from starting with parallel spins.", "Band gap (revPBE): none, so it is a metal. The density of states at the Fermi level, averaged over about 0.1 eV, is 0.42 per eV per atom."]}, "run_times": {"this_calculation": ["revPBE single point, 4 runs (4 atoms): from 4 s (144 k-points, spin-polarised) to 6 s (420 k-points, spin-polarised, light settings) on 4 vCPUs (AMD EPYC), summing to 19 s.", "revPBE relaxation (4 atoms, 480 k-points, 6 steps): 12 s on 4 vCPUs (AMD EPYC).", "revPBE relaxation (4 atoms, 2,700 k-points, 6 steps): 23 s on 16 vCPUs (Intel Xeon).", "revPBE single point with band energies (4 atoms, 576 k-points, bands at 446 k-points): 19 s on 4 vCPUs (AMD EPYC).", "Together these used 9.5 vCPU-minutes."]}}